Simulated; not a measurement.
{"formula": "Ni6MnO8", "space_group": "Fm-3m", "property": "effective masses", "method": {"name": "r²SCAN+U without spin–orbit coupling or phonons, as the bare bands' conductivity masses, averaged over each edge's carriers at 300 K", "program": "The DFT code and BoltzTraP2 26.3.1", "known_error": "We have no test on magnets, whose masses depend strongly on the functional and the U."}, "notes": ["The distance to the next band is the least at one k-point, among the states within 0.1 eV of the edge.", "The masses are averaged over magnetic domains.", "A density-of-states mass is that of one band with both spins which would hold as many carriers.", "The moments are held in their order, which a real crystal may have lost at 300 K. Another order, even of nearly the same energy, can halve or double a heavy mass.", "These masses can depend strongly on the U, and with the same U two codes differed by a quarter in one of our tests. Real carriers in such a crystal may hop as small polarons, which are left out.", "The remaining notes are on the crystal's structure and ground state.", "In our tests on oxides, the gap in r²SCAN with a U missed measured ones by 0.5 eV on average, and was about as often too wide as too narrow.", "r²SCAN+U can choose the wrong magnetic order, or give one to a crystal that really has none."], "caution": "The crystal's structure or ground state is in some doubt; see the notes after the results.", "values": {"electron_mass_mₑ": 1.2, "electron_density_of_states_mass_mₑ": 1.5, "effective_density_of_conduction_states_at_300_K_per_cm3": 4.7e+19, "conduction_bottom_at": "X", "distance_to_the_next_conduction_band_of_its_spin_eV": 0.63, "distance_to_the_conduction_bottom_of_the_other_spin_eV": 0.91, "hole_mass_mₑ": 1.5, "hole_density_of_states_mass_mₑ": 5.3, "effective_density_of_valence_states_at_300_K_per_cm3": 3.1e+20, "valence_top_at": "L", "distance_to_the_next_valence_band_of_its_spin_eV": 0.0, "distance_to_the_valence_top_of_the_other_spin_eV": 0.0}, "structure": {"cell": {"a": 8.333}, "sites": [["Ni", "24d", 0, 0.25, 0.25], ["Mn", "4a", 0, 0, 0], ["O", "8c", 0.25, 0.25, 0.25], ["O", "24e", 0.2287, 0, 0]], "relaxed_in": "r²SCAN+U (U = 2.4 eV on Ni and 1.7 eV on Mn)", "starting_structure": "a measured one from the Crystallography Open Database"}, "ground_state": {"method": "r²SCAN+U", "program": "dft", "energy_above_hull_meV_per_atom": 1, "magnetic_order": "ferrimagnetic"}, "notes_on_the_results": {"notes": ["The remaining notes are on the crystal's structure and ground state.", "In its magnetic order, a distortion strains the crystal by up to 0.3%, which is averaged out in the structure that is given."]}, "run_times": {"this_property": ["r²SCAN+U single point with band energies, 6 runs (15 atoms, 7×7×7 k-mesh, spin-polarised): from 14 s (bands at 54 k-points) to 73 s (bands at 320 k-points) on 16 vCPUs (AMD EPYC), summing to 3.6 min.", "BoltzTraP2, band interpolation and Boltzmann transport (15 atoms, 11 bands, 589 irreducible k-points): 30 s on 4 vCPUs (AMD EPYC).", "Together these used 60 vCPU-minutes."]}}